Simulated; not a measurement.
{"formula": "C14H14Cl2N4Zn", "space_group": "P2_1", "property": "point defect", "of": {"defect": "Cl vacancy", "site": ["Cl", "2a", 0.0778, 0.1775, 0.3696]}, "method": {"name": "r²SCAN+rVV10 supercell at one k-point, searched from several starting structures in PBEsol, corrected for its size, and set against HSE06's band edges", "program": "VASP 6.6.1, with our DFT code for the band edges and the permittivity, and pydefect 0.10.1 for the correction", "known_error": "Seven anion vacancies' levels were 0.6 eV from measured ones on average; formation energies were 0.5 eV off for Schottky and Frenkel pairs, nearly all in halides, and a like calculation of neutral oxygen vacancies was 0.8 eV off."}, "notes": ["Charges from +3 to −1 were calculated, in a supercell of 140 atoms whose images lie 11.0 Å apart. There, at one mean-value k-point, away from Γ, VASP relaxed 16 defect structures with PBEsol, and then, with r²SCAN+rVV10, the best at each charge that the defect held. A relaxation stops, often at its first step in the second functional, once it is predicted to gain under 4 meV more in the first or 8 meV in the second, and that gain is counted. One that runs out of steps may have up to 50 meV left. The size correction (after Kumagai and Oba) uses a static permittivity of 3.5 to 4.1 by axis. Of two sites it is on the one that is lowest at a charge of +1, by 0.15 eV in PBEsol. Its other charges were started only there, and on another site its levels may differ.", "The remaining notes are on the crystal's structure and ground state.", "The gap in r²SCAN+rVV10 is typically 20 to 30% too narrow, by our tests."], "caution": "Some of these results are doubtful; see the notes after them.", "structure": {"cell": {"a": 7.494, "b": 10.89, "c": 8.915, "beta": 96.53}, "sites": [["Zn", "2a", 0.1918, -0.0004, 0.2996], ["C", "2a", 0.0547, 0.279, 0.7532], ["C", "2a", 0.1445, 0.4775, 0.231], ["C", "2a", 0.1459, 0.5524, 0.9638], ["C", "2a", 0.1966, 0.489, 0.3849], ["C", "2a", 0.1981, 0.2351, 0.8521], ["C", "2a", 0.2101, 0.5586, 0.1296], ["C", "2a", 0.2469, 0.3323, 0.9476], ["C", "2a", 0.2565, 0.9563, 0.6284], ["C", "2a", 0.3122, 0.5824, 0.439], ["C", "2a", 0.3273, 0.6519, 0.1844], ["C", "2a", 0.3567, 0.8917, 0.7437], ["C", "2a", 0.3773, 0.6649, 0.3389], ["C", "2a", 0.4642, 0.814, 0.6701], ["C", "2a", 0.4993, 0.7681, 0.3993], ["N", "2a", 0.0173, 0.3952, 0.7871], ["N", "2a", 0.1361, 0.4266, 0.9069], ["N", "2a", 0.2977, 0.9198, 0.4933], ["N", "2a", 0.4265, 0.8333, 0.521], ["H", "2a", 0.0234, 0.7336, 0.3399], ["H", "2a", 0.0103, 0.5907, 0.9422], ["H", "2a", 0.0536, 0.404, 0.1908], ["H", "2a", 0.1459, 0.4246, 0.4624], ["H", "2a", 0.1576, 0.0275, 0.6334], ["H", "2a", 0.2329, 0.6058, 0.898], ["H", "2a", 0.2588, 0.1453, 0.8568], ["H", "2a", 0.3498, 0.5916, 0.5597], ["H", "2a", 0.353, 0.9025, 0.8636], ["H", "2a", 0.3508, 0.3415, 0.0406], ["H", "2a", 0.3772, 0.7167, 0.1064], ["H", "2a", 0.3694, 0.2335, 0.5529], ["H", "2a", 0.4352, 0.2473, 0.2887], ["H", "2a", 0.4805, 0.3343, 0.689], ["Cl", "2a", 0.0778, 0.1775, 0.3696], ["Cl", "2a", 0.3943, 0.0206, 0.1349]], "relaxed_in": "r²SCAN+rVV10", "starting_structure": "a measured one from the Crystallography Open Database"}, "values": {"host_band_gap_eV": 5.28, "stable_charges": [1, 0, -1], "transition_levels": [{"charges": "+1/0", "above_valence_band_eV": 3.31, "below_conduction_band_eV": 1.97}, {"charges": "0/-1", "above_valence_band_eV": 4.12, "below_conduction_band_eV": 1.16}], "formation_energy_with_fermi_level_at_valence_band_top_eV": {"+1": -1.67, "0": 1.64, "-1": 5.76}, "formation_energy_with_fermi_level_in_mid_gap_eV": 0.97, "growth_for_these_energies": {"chemical_potentials_from_elements_at_0_K_eV": {"Cl": -2.42}, "in_equilibrium_with": ["the phases into which the crystal would decompose, in its place", "elemental C", "solid CH₄ from the Materials Project", "solid NH₄Cl from the Materials Project", "solid Zn₂(NH₃)₂(NH₂)₃Cl from OQMD", "solid Zn(NH₃)₂Cl₂ (structure by analogy)"]}, "unpaired_electrons": {"+1": 0, "0": 1, "-1": 0}, "capture_of_a_carrier": {"charge_before": 0, "captures": "hole", "zero_phonon_line_eV": 3.31, "relaxation_energy_eV": 1.37, "mean_phonon_energy_meV": 33, "huang_rhys_factor": 41.8, "classical_barrier_to_nonradiative_capture_eV": 0.68, "emission_peak_if_radiative_eV": 1.94, "emission_width_at_300_K_eV": 0.67}}, "ground_state": {"method": "r²SCAN+rVV10", "program": "our DFT code", "energy_above_hull_meV_per_atom": 222, "magnetic_order": "none"}, "notes_on_the_results": {"notes": ["Aligned by the mean electrostatic potential, HSE06's valence-band top lies 0.41 eV below r²SCAN+rVV10's, and its conduction-band bottom 0.42 eV above r²SCAN+rVV10's, whose gap is 4.45 eV with the supercell's settings. Unless it is said below, a deep level stays put while those edges move, so its depth changes by that edge's shift.", "At a charge of +1, its nearest Zn (at first 2.24 Å away) moves about 0.65 Å outwards, and its nearest H (at first 2.65 Å away) moves about 0.05 Å outwards. At a charge of 0, with one unpaired electron and 59% of the atoms' spin on one Zn, its nearest Zn (at first 2.24 Å away) moves about 0.3 Å inwards, and its nearest H (at first 2.65 Å away) moves about 0.05 Å inwards. At a charge of −1, one H atom nearby moves 2.6 Å, into the empty site, and then has 1 Zn at 1.57 Å.", "By these energies the crystal can't form from Cl₂, H₂ and N₂ at 1000 K and 1 bar (−1.20 eV for Cl, −0.71 eV for H and −1.03 eV for N), so, of the growths that its competing phases allow, the one that needs the least of those gases is taken, whether or not it is the best. These energies put the crystal 222 meV per atom above its competing phases of other formulas, so it is taken as level with them, which narrows the chemical potentials' range or fixes them.", "At a charge of 0 the defect can capture a hole from the valence-band top, which frees 3.31 eV. The atoms then move, by 8.4 amu^½ Å in mass-weighted distance, and give 1.37 eV to phonons, so the emission peaks at 1.94 eV. Of that relaxation, 0.17 eV is the correction for the cell's size, mostly for the ions' polarisation beyond it. The motion and its forces are only those within the cell. By the forces that set off that motion, the phonons' mean energy is 33 meV, and so the Huang–Rhys factor is 42. That makes the band 0.50 eV wide at half its height in the cold, and 0.67 eV at 300 K. The two states' parabolas cross 0.68 eV up, which is the classical barrier to capture without light. Any error in HSE06's gap passes into these energies. Stiff modes rule the phonons' mean energy, so the Huang–Rhys factor is a lower bound. The hole is taken from its band's edge, though by this method it first traps itself in this crystal, by 0.18 eV, which would lower the zero-phonon line by as much. In our tests in GaN, this method's emission peaks were 0.15 to 0.9 eV too low.", "With the Fermi level less than 1.67 eV above the valence-band top its energy is below zero, so it would form until it had pushed the Fermi level back. No growth is in equilibrium with so unstable a crystal. Its own atoms' chemical potentials are on average 0.22 eV higher than those that are used, and one element's may be many times that, which would shift the formation energies, but not the levels.", "Only the nearest neighbours are listed, so longer bonds may be left out. HSE06 often makes so wide a gap too narrow, by a few tenths of an eV or, in the widest, by over 2 eV, so levels may lie further from one edge or both than is given, and one just inside the true gap may be missed. The edges' error also passes into the formation energies of charged states, and of those with a shallow or localised carrier."]}, "run_times": {"this_property": ["Our DFT code, r²SCAN single point, 2 runs (70 atoms): 16 s (16 k-points) and 32 s (60 k-points) on 16 vCPUs (AMD EPYC).", "Our DFT code, r²SCAN single point with band energies, 3 runs (70 atoms, 16 k-points): from 22 s (bands at 17 k-points) to 91 s (bands at 68 k-points) on 16 vCPUs (AMD EPYC), summing to 2.5 min.", "Our DFT code, HSE06 single point with band energies (70 atoms, 8 k-points, bands at 2 k-points): 3.0 min on 32 vCPUs (Intel Xeon).", "Our DFT code, r²SCAN single point with band energies (70 atoms, 36 k-points, bands at 4 k-points): 28 s on 16 vCPUs (Intel Xeon).", "Our DFT code, r²SCAN DFPT Γ-point phonons, permittivity and Born charges with their ground state (70 atoms, 16 k-points, further k-points of its own for the field's response): 6.4 min on 16 vCPUs (Intel Xeon).", "pydefect, finite-size charge corrections, 17 runs: 1 to 4 s each on 4 vCPUs, summing to 37 s.", "Its runs, timed or not, include those on the perfect crystal, and any on an element, but not those behind its hull of competing phases."]}}